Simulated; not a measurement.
{"formula": "Cu2Al2Te3Se", "space_group": "C2", "property": "point defect", "of": {"defect": "Mg on Cu's site"}, "method": {"name": "HSE06 supercell at one k-point, with the atoms held where r²SCAN+rVV10 left them after a search in PBEsol, and corrected for its size", "program": "VASP 6.6.1, with our DFT code for the band gap and the permittivities, and pydefect 0.10.1 for the correction", "known_error": "Twenty donors' levels were 0.13 eV from measured ones on average, but the eight deeper than 0.1 eV were 0.3 off and the worst 1.2."}, "notes": ["Charges from +1 to −1 were calculated, in a supercell of 48 atoms whose images lie 11.0 Å apart. There, at one mean-value k-point, away from Γ, VASP relaxed nine defect structures with PBEsol, and then, with r²SCAN+rVV10, the best at each charge that the defect held. A relaxation stops, often at its first step in the second functional, once it is predicted to gain under 4 meV more in the first or 8 meV in the second, and that gain is counted. One that runs out of steps may have up to 50 meV left. The size correction (after Kumagai and Oba) uses a static permittivity of 9.7 to 10.1 by axis.", "This Mg has its usual valence at a charge of +1, so at −1 the last electrons may be trapped on the host's atoms beside it, or lie in its own 3s shell. Only the nearest neighbours are listed, so longer bonds may be left out.", "The remaining notes are on the crystal's structure and ground state.", "r²SCAN+rVV10 puts Cu's and Ag's filled d levels too high, so such a compound's gap is typically 0.6 to 1.1 eV too narrow, and can close."], "structure": {"cell": {"a": 13.076, "b": 5.901, "c": 5.909, "beta": 116.39}, "sites": [["Cu", "4c", 0.1195, 0, 0.8569], ["Al", "4c", 0.1204, 0.474, 0.3827], ["Te", "2a", 0, 0.7421, 0], ["Te", "4c", 0.2498, 0.7359, 0.7594], ["Se", "2b", 0, 0.236, 0.5]], "relaxed_in": "r²SCAN+rVV10", "starting_structure": "a calculated one from the Open Quantum Materials Database"}, "values": {"host_band_gap_eV": 2.05, "stable_charges": [1, -1], "transition_levels": [{"charges": "+1/-1", "above_valence_band_eV": 1.9, "below_conduction_band_eV": 0.15}]}, "ground_state": {"method": "r²SCAN+rVV10", "program": "our DFT code", "energy_above_hull_meV_per_atom": 13, "magnetic_order": "none"}, "notes_on_the_results": {"notes": ["VASP then ran HSE06 on two of the defect's structures and on the perfect cell, with the atoms held. Those are the states that were stable in r²SCAN or might become so, and the hybrid hasn't tested any other charge. The valence-band top is the perfect cell's highest level, moved by r²SCAN's step from its k-point to the true top, and the gap of 2.0 eV is HSE06's by our DFT code. These values leave out spin–orbit coupling, which narrows the ground state's gap by 0.10 eV.", "As the Fermi level rises through the gap, the defect's charge goes from +1 to −1. (+1/−1) lies 1.90 eV above the valence-band top and 0.15 eV below the conduction-band bottom. It takes more than one electron at once (negative U), and there the charge 0 lies 0.12 eV higher by a hydrogen-like estimate.", "Counting from the valence-band top, the study from r²SCAN+rVV10's energies, in the same gap, has (+1/−1) at 1.90 eV.", "At a charge of +1, it has 1 Se at 2.55 Å and 3 Te at 2.73 Å, where Cu had 1 Se at 2.43 Å and 3 Te at 2.57 Å. At a charge of −1, it has 1 Se at 2.56 Å, 3 Te at 2.72 to 2.94 Å and 2 Al at 3.02 to 3.06 Å, where Cu had 1 Se at 2.43 Å and 3 Te at 2.57 Å, and lies 0.4 Å off the site, and 2 Al atoms have moved 0.7 to 0.9 Å towards the defect's site."]}, "run_times": {"this_property": ["Our DFT code, r²SCAN single point, 2 runs (8 atoms): 12 s (48 k-points) and 21 s (200 k-points) on 4 vCPUs (AMD EPYC).", "Our DFT code, r²SCAN single point with band energies, 3 runs (8 atoms): from 11 s (48 k-points, bands at 20 k-points) to 24 s (48 k-points, bands at 106 k-points) on 4 vCPUs (AMD EPYC), summing to 57 s.", "Our DFT code, HSE06 single point with band energies (8 atoms, 75 k-points, bands at 3 k-points): 2.0 min on 16 vCPUs (AMD EPYC).", "Our DFT code, r²SCAN DFPT Γ-point phonons, permittivity and Born charges with their ground state (8 atoms, 128 k-points, further k-points of its own for the field's response): 1.7 min on 16 vCPUs (AMD EPYC).", "pydefect, finite-size charge corrections, 11 runs: 2 to 3 s each on 4 vCPUs (AMD EPYC), summing to 28 s.", "Its runs, timed or not, include those on the perfect crystal, and the semilocal search for the defect's structures."]}}